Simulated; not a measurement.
{"formula": "Tl3Tm3PaS8", "space_group": "R-3m", "property": "band gap", "method": {"name": "HSE06, without phonons or spin–orbit coupling", "program": "our DFT code", "known_error": "We have no test on such magnets, and in our tests on four magnetic dioxides of actinides HSE06 missed the measured gap by 0.3 eV on average."}, "notes": ["Whether the gap is direct is judged in the zone of the magnetic cell, which is twice as large as the crystal's primitive cell and folds its bands.", "Real 4f levels can lie within the gap, and absorb light below it.", "Spin–orbit coupling, which is left out, splits a partly filled f shell, and may change this gap markedly.", "The remaining notes are on the crystal's structure and ground state.", "Few compounds of Pa have been made, so a missing competing phase is likelier than usual.", "Tm is calculated as trivalent, with its 4f electrons held in the core, so their moment and levels are left out. Its PAW file is pslibrary's, regenerated with an added f projector that was set by agreement with VASP.", "Tm's empty 4f level may really lie below the conduction band, and narrow the gap.", "A partly filled 5f shell has several states in r²SCAN, and a calculation can end in one that is up to 0.1 eV per atom above the lowest, with another gap and another ranking of the magnetic orders.", "r²SCAN puts the filled 5f levels of protactinium too high and the empty ones too low, so the real gap may be much wider than r²SCAN's.", "The ground state's values with spin–orbit coupling are our DFT code's without it, plus the changes that VASP finds in r²SCAN, since our DFT code can't add it with our PAW files that hold 4f electrons in the core.", "r²SCAN+rVV10 can choose the wrong magnetic order, or give one to a crystal that really has none."], "caution": "The crystal's structure or ground state is in some doubt; see the notes after the results.", "values": {"band_gap_eV": 1.75, "gap_type": "indirect", "least_direct_gap_eV": 1.78, "band_gap_with_spin_orbit_eV": null}, "structure": {"cell": {"a": 7.892, "c": 22.426}, "sites": [["Tl", "9d", 0.5, 0, 0.5], ["Tm", "9e", 0.5, 0, 0], ["Pa", "3a", 0, 0, 0], ["S", "6c", 0, 0, 0.2685], ["S", "18h", 0.1683, 0.8317, 0.0656]], "relaxed_in": "r²SCAN+rVV10", "starting_structure": "a calculated one from the Alexandria database"}, "ground_state": {"method": "r²SCAN+rVV10", "program": "our DFT code", "energy_above_hull_meV_per_atom": 33, "band_gap_eV": 0.61, "band_gap_with_spin_orbit_eV": 0.44, "magnetic_order_without_4f_moments": "antiferromagnetic", "kind_of_order_is_decided_in_this_method": false}, "notes_on_the_results": {"notes": ["HSE06 with spin–orbit coupling isn't set up here for magnets. The change that the coupling makes in VASP's r²SCAN would leave a gap of 1.58 eV, but what it does to this partly filled shell there needn't hold in HSE06.", "The remaining notes are on the crystal's structure and ground state.", "The ground state's moments on protactinium are the spins alone, without the orbital moments that spin–orbit coupling brings. The real moments on protactinium, and their order, may be quite different, or they may vanish.", "The magnetic order is undecided, since the lowest states are too close to rank with confidence.", "The ground state's band edges weren't searched for again with spin–orbit coupling, so its gap with that may be too wide."]}, "run_times": {"this_property": ["Our DFT code, HSE06 single point with band energies, 2 runs (30 atoms, 15 k-points, bands at 5 k-points, spin-polarised): 20 to 23 min each on 32 vCPUs (Intel Xeon).", "Our DFT code, PBEsol+U single point, 2 runs (30 atoms, 4 k-points, spin-polarised): 36 s to 8.0 min each on 4 vCPUs (Intel Xeon).", "Our DFT code, PBEsol+U search for the lowest filling of the orbitals (30 atoms, 4 k-points, spin-polarised, light settings): 12 min on 4 vCPUs (Intel Xeon).", "Together these used 24 vCPU-hours."]}}